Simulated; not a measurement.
{"formula": "Sc2Pt2InAl3", "space_group": "Cm", "property": "Bader charges", "method": {"name": "r²SCAN, with Bader's analysis of the density", "program": "our DFT code", "known_error": "In our tests on over 100 crystals, our DFT code's and VASP's mean charges of an element differed by 0.01 e in the median, and by about 0.3 e at most, in perchlorates, where our DFT code's match a calculation with all the electrons."}, "notes": ["Sites are numbered by element in the order of the structure's list, and are given only where an element's atoms differ by 0.05 e or more.", "A Bader charge is not an oxidation state: in a salt it's usually smaller, and in an alloy it also counts how the atoms share the space.", "Our own script averages the atoms' charges, and gives any maximum of the density on a bond between two like atoms of a non-metal or metalloid to those atoms.", "Electrons between the atoms, as in an electride, count as an atom's unless the density has a maximum there.", "The values leave out spin–orbit coupling."], "structure": {"cell": {"a": 9.874, "b": 4.203, "c": 6.964, "beta": 90.46}, "sites": [["Sc", "2a", 0, 0, 0], ["Sc", "2a", 0.1471, 0, 0.527], ["Pt", "2a", 0.2757, 0, 0.0114], ["Pt", "2a", 0.8566, 0, 0.5354], ["In", "2a", 0.4506, 0, 0.3131], ["Al", "2a", 0.4288, 0, 0.7201], ["Al", "2a", 0.7079, 0, 0.8246], ["Al", "2a", 0.7261, 0, 0.2182]], "relaxed_in": "r²SCAN", "starting_structure": "a calculated one from the Open Quantum Materials Database"}, "values": {"mean_charges_e": {"Sc": 1.59, "Pt": -3.43, "In": -0.27, "Al": 1.32}, "charges_of_unlike_sites_e": {"Pt1": -3.6, "Pt2": -3.26, "Al1": 1.17, "Al2": 1.29, "Al3": 1.49}, "mean_basin_volumes_Å3": {"Sc": 11.8, "Pt": 33.1, "In": 22.9, "Al": 10.6}}, "ground_state": {"method": "r²SCAN", "program": "our DFT code", "energy_above_hull_meV_per_atom": 33, "magnetic_order": "none"}, "run_times": {"this_property": ["Our DFT code, r²SCAN single point with Bader charges (8 atoms, 576 k-points): 15 s on 16 vCPUs (AMD EPYC)."]}}